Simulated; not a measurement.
{"formula": "Zr3C2P", "space_group": "P6_3/mmc", "property": "Bader charges", "method": {"name": "r²SCAN, with Bader's analysis of the density", "program": "our DFT code", "known_error": "In our tests on over 100 crystals, our DFT code's and VASP's mean charges of an element differed by 0.01 e in the median, and by about 0.3 e at most, in perchlorates, where our DFT code's match a calculation with all the electrons."}, "notes": ["Sites are numbered by element in the order of the structure's list, and are given only where an element's atoms differ by 0.05 e or more.", "A Bader charge is not an oxidation state: in a salt it's usually smaller, and in an alloy it also counts how the atoms share the space.", "Our own script averages the atoms' charges, and gives any maximum of the density on a bond between two like atoms of a non-metal or metalloid to those atoms.", "Electrons between the atoms, as in an electride, count as an atom's unless the density has a maximum there."], "structure": {"cell": {"a": 3.425, "c": 17.578}, "sites": [["Zr", "2a", 0, 0, 0], ["Zr", "4f", "1/3", "2/3", 0.1479], ["C", "4f", "1/3", "2/3", 0.5786], ["P", "2b", 0, 0, 0.25]], "relaxed_in": "r²SCAN", "starting_structure": "a calculated one from the Open Quantum Materials Database"}, "values": {"mean_charges_e": {"Zr": 1.91, "C": -2.09, "P": -1.54}, "charges_of_unlike_sites_e": {"Zr1": 1.95, "Zr2": 1.89}, "mean_basin_volumes_Å3": {"Zr": 12.2, "C": 15.3, "P": 22.0}}, "ground_state": {"method": "r²SCAN", "program": "our DFT code", "energy_above_hull_meV_per_atom": 10, "magnetic_order": "none"}, "run_times": {"this_property": ["Our DFT code, r²SCAN single point with Bader charges (12 atoms, 675 k-points): 22 s on 4 vCPUs (AMD EPYC)."]}}